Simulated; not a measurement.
{"formula": "Sr4In2Ga", "space_group": "R-3m", "property": "magnetic ground state among collinear orders", "method": {"name": "r²SCAN", "program": "our DFT code", "known_error": "On metals with no moment on V to Ni or in an f shell in our tests, it told rightly whether a magnet has a net moment or is an antiferromagnet in 4 of 7, gave moments to 7 of 18 that have no magnetic order, and made weak magnets' moments several times too large. Its competing phases and elements may have used any of our builds. Put on one zero, their energies agreed within 0.13 meV per atom in nine of ten, but about one magnetic run in fifty ended in another state."}, "notes": ["The moments are spins alone, and a site's is that within a sphere whose radius is about 0.4 of its atom's shortest bond.", "A label such as Sr1 counts that element's sites, in the structure's order."], "caution": "Some of these results are doubtful; see the notes after them.", "values": {"magnetic_order": "ferrimagnetic", "kind_of_order_is_decided_in_this_method": true, "net_moment_μB_per_formula_unit": 0.98, "magnetisation_T": 0.044, "site_moments_μB": {"Sr1": 0.05, "Sr2": 0.03, "In": 0.28, "Ga": -0.21}, "spin_polarisation_at_fermi_level_percent": -85, "list_of_orders": [{"order": "the ground state's order (spins opposed in all of the Ga–In pairs at 4.01 Å and none of the In–In pairs at 5.73 Å)", "energy_meV_per_magnetic_atom": 0}, {"order": "spins opposed in all of the Ga–In pairs at 4.01 Å and all of the In–In pairs at 5.73 Å (0.2 μB on In and 0.1 μB on Ga)", "energy_meV_per_magnetic_atom": 7.0}, {"order": "no moments", "energy_meV_per_magnetic_atom": 10.5}]}, "structure": {"cell": {"a": 5.668, "c": 28.002}, "sites": [["Sr", "6c", 0, 0, 0.123], ["Sr", "6c", 0, 0, 0.3732], ["In", "6c", 0, 0, 0.2506], ["Ga", "3a", 0, 0, 0]], "relaxed_in": "r²SCAN", "starting_structure": "a calculated one from the Alexandria database"}, "ground_state": {"method": "r²SCAN", "program": "our DFT code", "energy_above_hull_meV_per_atom": 86}, "repeats": [{"of": "relaxation and ground state", "report": ["VASP relaxed Sr₄In₂Ga again in r²SCAN, from our DFT code's structure but with its own starting spins, with VASP's own PAW files and energies of the elements. Our DFT code's values are in brackets.", "It has space group R-3m, with a = 5.664 Å (5.668 Å), c = 28.008 Å (28.002 Å), and no atom shifted by more than 0.002 Å within the cell.", "Formation energy: −0.406 eV per atom (−0.403).", "Volume: 37.06 Å³ per atom (37.10).", "Gap: 0.00 eV (0.00).", "Net moment: 0.99 μB per formula unit (0.98).", "Largest site moment: 0.28 μB (0.28).", "Magnetism: ferrimagnetic, with a net moment of 0.99 μB per formula unit (μ₀M = 0.044 T). Spins are opposed in all of the Ga–In pairs at 4.01 Å and in none of the Ga–Ga pairs at 5.66 Å. The moments within atomic spheres, whose radii are about 0.4 of each atom's shortest bond and so grow with it, are Sr1 0.05, Sr2 0.03, In 0.28, Ga −0.21 μB. DFT often gives a metal weak moments that the real one lacks, so these may not be real.", "This is the lowest state found from ten collinear starts. On the structure relaxed from parallel spins, rougher runs with fewer k-points give the states these energies in meV per In or Ga atom, by the share of pairs that are opposed: this order (all of Ga–In at 4.01 Å and none of In–In at 5.72 Å), 0; all of Ga–In at 4.01 Å and all of In–In at 5.72 Å (0.1 μB on Ga), +7.2; no moments, +11.3. Some spins of a parallel start turned over by themselves, so there is no relaxed parallel state to compare with."], "run_times": {"this_calculation": ["VASP, r²SCAN single point, 6 runs (7 atoms, light settings): from 2.9 min (25 k-points, spin-polarised) to 14 min (108 k-points, spin-polarised) on 4 vCPUs, summing to 53 min.", "VASP, r²SCAN single point, 6 runs (14 atoms, spin-polarised, light settings): from 8.2 min (64 k-points) to 18 min (54 k-points) on 16 vCPUs, summing to 78 min.", "The learned potential PET-OMat, finite-difference Hessian to precondition DFT's relaxation, 2 runs (7 atoms): 6 to 10 s each on 4 vCPUs (AMD EPYC).", "VASP, r²SCAN relaxation, 2 runs (7 atoms, spin-polarised, 3 steps): 12 min (108 k-points) and 29 min (196 k-points) on 16 vCPUs.", "VASP, r²SCAN single point with band energies (7 atoms, 196 k-points, bands at 68 k-points, spin-polarised): 15 min on 16 vCPUs (AMD EPYC).", "Together these used 39 vCPU-hours."]}}], "notes_on_the_results": {"notes": ["By their coarse meshes of k-points, the list's energies can be several meV off.", "The polarisation is averaged over about 0.1 eV, and is negative since it favours the minority spin.", "Spins are opposed in all of the Ga–In pairs at 4.01 Å and in none of the Ga–Ga pairs at 5.67 Å. DFT often gives a metal weak moments that the real one lacks, so this one's may not be real.", "This is the lowest state found from ten collinear starts. The list's distances and energies, per In or Ga atom, are from rougher runs with fewer k-points, on the structure relaxed from parallel spins. Some spins of a parallel start turned over by themselves, so there is no relaxed parallel state to compare with."]}}